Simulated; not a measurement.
{"formula": "C32H30N2O8", "space_group": "P1", "property": "orbital make-up of the electronic states", "method": {"name": "r²SCAN+rVV10, with Löwdin's projections of the states", "program": "our DFT code", "known_error": "In our tests on 61 crystals, our DFT code and VASP agreed within 0.05 eV on a centre and 1 point on a share nine times in ten, but another choice of orbitals often changes a share by 10 to 60% of itself, and typically moves a centre by 0.1 eV, or by 0.3 for an early metal's d and 0.7 for a metal's p."}, "notes": ["Our DFT code projects the states on free atoms' orbitals, made orthogonal by Löwdin's method, and our own script averages over energy, so counts and shares are approximate.", "A shell's centre is the mean energy of the middle 80% of its filled states, over all its element's atoms, and its marks are the means around their 10% and 90% points. Its count includes its share of the bonds, so a formally empty shell has one too.", "Energies are from the valence-band top, and states are counted down to −12 eV. A shell may have gaps between its marks, so its centre is a mean and needn't be a level. Weight in a distant band can pull a mark far out, and the centre too.", "The shares of the highest filled and the lowest empty state are means over any states that are degenerate with them. Those within 0.3 eV can differ, since a flatter band nearby can outweigh that state.", "The rest of the states lies in shells that aren't named, such as most elements' outer s, or in no orbital, as between the atoms.", "The remaining notes are on the crystal's structure and ground state.", "In a crystal of molecules, the gap in r²SCAN+rVV10 was typically 35 to 45% narrower than by G₀W₀ in our tests."], "caution": "Some of these results are doubtful; see the notes after them.", "structure": {"cell": {"a": 7.213, "b": 8.083, "c": 13, "alpha": 99.04, "beta": 100.08, "gamma": 110.02}, "sites": [["C", "1a", 0, 0, 0], ["C", "1a", -0.0042, 0.2483, 0.3503], ["C", "1a", 0.0058, 0.9895, 0.4124], ["C", "1a", 0.0628, 0.24, 0.7886], ["C", "1a", 0.0703, 0.3563, 0.4537], ["C", "1a", 0.0795, 0.0956, 0.5174], ["C", "1a", 0.1148, 0.28, 0.5393], ["C", "1a", 0.1522, 0.6042, 0.969], ["C", "1a", 0.2019, 0.403, 0.6529], ["C", "1a", 0.2106, 0.5504, 0.0617], ["C", "1a", 0.2302, 0.3029, 0.7388], ["C", "1a", 0.2933, 0.6735, 0.9109], ["C", "1a", 0.3874, 0.7198, 0.6348], ["C", "1a", 0.4012, 0.5553, 0.66], ["C", "1a", 0.4105, 0.2818, 0.7668], ["C", "1a", 0.4108, 0.5646, 0.0968], ["C", "1a", 0.4384, 0.0491, 0.2067], ["C", "1a", 0.4487, 0.9454, 0.28], ["C", "1a", 0.4625, 0.1687, 0.8386], ["C", "1a", 0.4713, 0.2321, 0.2429], ["C", "1a", 0.4723, 0.5065, 0.1968], ["C", "1a", 0.4929, 0.6872, 0.9453], ["C", "1a", 0.495, 0.0195, 0.3905], ["C", "1a", 0.5067, 0.9008, 0.4638], ["C", "1a", 0.5164, 0.3094, 0.3531], ["C", "1a", 0.5287, 0.2023, 0.4256], ["C", "1a", 0.5515, 0.633, 0.0379], ["C", "1a", 0.5566, 0.9834, 0.5835], ["C", "1a", 0.5778, 0.5278, 0.6877], ["C", "1a", 0.7867, 0.6425, 0.6822], ["C", "1a", 0.9291, 0.0905, 0.9175], ["C", "1a", 0.9637, 0.0652, 0.3271], ["H", "1a", 0.0304, 0.8848, 0.9621], ["H", "1a", -0.0046, 0.59, 0.9416], ["H", "1a", 0.0936, 0.4982, 0.467], ["H", "1a", 0.1106, 0.0323, 0.5826], ["H", "1a", 0.0927, 0.464, 0.6672], ["H", "1a", 0.1389, 0.0961, 0.0572], ["H", "1a", 0.1007, 0.4978, 0.1075], ["H", "1a", 0.2475, 0.7145, 0.8381], ["H", "1a", 0.3428, 0.0344, 0.8193], ["H", "1a", 0.4058, 0.9927, 0.1212], ["H", "1a", 0.3729, 0.5142, 0.2504], ["H", "1a", 0.4208, 0.8038, 0.2534], ["H", "1a", 0.4412, 0.0349, 0.6012], ["H", "1a", 0.4788, 0.2303, 0.9226], ["H", "1a", 0.5413, 0.4502, 0.3824], ["H", "1a", 0.5644, 0.2641, 0.5106], ["H", "1a", 0.6021, 0.7387, 0.8991], ["H", "1a", 0.6052, 0.1573, 0.8302], ["H", "1a", 0.6297, 0.5906, 0.2408], ["H", "1a", 0.7, 0.3546, 0.7452], ["H", "1a", 0.7073, 0.6436, 0.0652], ["H", "1a", 0.705, 0.0946, 0.6094], ["H", "1a", 0.7845, 0.6824, 0.606], ["H", "1a", 0.7905, -0.0004, 0.8571], ["H", "1a", 0.8523, 0.7676, 0.7453], ["H", "1a", 0.8871, 0.5686, 0.6922], ["H", "1a", 0.8844, 0.9536, 0.0441], ["H", "1a", 0.9026, 0.2085, 0.9545], ["H", "1a", 0.9065, 0.9865, 0.2449], ["H", "1a", 0.9831, 0.8473, 0.3977], ["O", "1a", 0.0906, 0.1493, 0.8634], ["O", "1a", 0.2277, 0.7429, 0.6117], ["O", "1a", 0.4554, 0.3221, 0.165], ["O", "1a", 0.4791, 0.7415, 0.4326], ["O", "1a", 0.5697, 0.8528, 0.6425], ["O", "1a", 0.8946, 0.2383, 0.1699], ["O", "1a", 0.9059, 0.2696, 0.7655], ["O", "1a", 0.9682, 0.491, 0.2838], ["N", "1a", 0.5693, 0.3779, 0.7275], ["N", "1a", 0.9494, 0.3317, 0.2621]], "relaxed_in": "r²SCAN+rVV10", "starting_structure": "a measured one from the Crystallography Open Database"}, "values": {"filled_shells": {"C 2p": {"electrons_per_atom": 2.7, "centre_eV": -5.07, "lower_mark_eV": -9.3, "upper_mark_eV": -1.3}, "H 1s": {"electrons_per_atom": 0.7, "centre_eV": -5.65, "lower_mark_eV": -9.8, "upper_mark_eV": -3.0}, "O 2p": {"electrons_per_atom": 4.4, "centre_eV": -4.07, "lower_mark_eV": -8.4, "upper_mark_eV": -1.3}, "N 2p": {"electrons_per_atom": 2.7, "centre_eV": -7.07, "lower_mark_eV": -10.5, "upper_mark_eV": -2.4}}, "shares_within_0.3_eV_of_the_valence_band_top_percent": {"C 2p": 61, "N 2p": 18, "O 2p": 15, "H 1s": 2, "the rest": 4}, "shares_within_0.3_eV_of_the_conduction_band_bottom_percent": {"O 2p": 42, "C 2p": 28, "N 2p": 26, "the rest": 3}, "shares_of_the_highest_filled_state_percent": {"C 2p": 61, "N 2p": 19, "O 2p": 15, "H 1s": 2, "the rest": 3}, "shares_of_the_lowest_empty_state_percent": {"O 2p": 42, "C 2p": 29, "N 2p": 26, "the rest": 3}}, "ground_state": {"method": "r²SCAN+rVV10", "program": "our DFT code", "energy_above_hull_meV_per_atom": 245, "magnetic_order": "none"}, "notes_on_the_results": {"notes": ["What a shell has below the lowest energy that is counted, as in the 2s bands of N, O and F, is left out, so its count can be short. That limit may run through a band here, so the marks and centres of N 2p may depend on it.", "The remaining notes are on the crystal's structure and ground state.", "Its volume ends 6% smaller than in the measured structure from which it began. The calculation leaves out thermal and zero-point expansion."]}, "run_times": {"this_property": ["Our DFT code, r²SCAN+rVV10 single point with density of states (72 atoms, 48 k-points, 360-point k-mesh for the density of states): 12 min on 16 vCPUs (Intel Xeon)."]}}